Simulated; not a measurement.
{"formula": "PrOBr", "space_group": "P4/nmm", "property": "point defect", "of": {"defect": "S on Br's site"}, "method": {"name": "HSE06 supercell at one k-point, with the atoms held where r²SCAN+rVV10 left them after a search in PBEsol, and corrected for its size", "program": "VASP 6.6.1, with our DFT code for the band gap and the permittivities, and pydefect 0.10.1 for the correction"}, "notes": ["Charges from +3 to −1 were calculated, in a supercell of 48 atoms whose images lie 11.0 Å apart. There, at one mean-value k-point, away from Γ, VASP relaxed 17 defect structures with PBEsol, and then, with r²SCAN+rVV10, the best at each charge that the defect held. A relaxation stops, often at its first step in the second functional, once it is predicted to gain under 4 meV more in the first or 8 meV in the second, and that gain is counted. One that runs out of steps may have up to 50 meV left. The size correction (after Kumagai and Oba) uses a static permittivity of 10.6 to 13.8 by axis.", "Only the nearest neighbours are listed, so longer bonds may be left out.", "The remaining notes are on the crystal's structure and ground state.", "Pr is calculated as trivalent, with its 4f electrons held in the core, so their moment and levels are left out. Its PAW file is pslibrary's, regenerated with an added f projector that was set by agreement with VASP.", "Pr's filled 4f level can really lie above the anions' bands, and narrow the gap greatly.", "The gap in r²SCAN+rVV10 is usually too narrow, unless a real 4f level lies inside it."], "caution": "Some of these results are doubtful; see the notes after them.", "values": {"host_band_gap_eV": 5.53, "stable_charges": [3, 2, 1, 0, -1], "transition_levels": [{"charges": "+3/+2", "above_valence_band_eV": 0.27, "below_conduction_band_eV": 5.26}, {"charges": "+2/+1", "above_valence_band_eV": 0.75, "below_conduction_band_eV": 4.77}, {"charges": "+1/0", "above_valence_band_eV": 1.67, "below_conduction_band_eV": 3.86}, {"charges": "0/-1", "above_valence_band_eV": 1.87, "below_conduction_band_eV": 3.66}]}, "structure": {"origin_choice": 2, "cell": {"a": 4.107, "c": 7.364}, "sites": [["Pr", "2c", 0.25, 0.25, 0.1613], ["O", "2a", 0.75, 0.25, 0], ["Br", "2c", 0.25, 0.25, 0.636]], "relaxed_in": "r²SCAN+rVV10", "starting_structure": "a measured one from the Crystallography Open Database"}, "ground_state": {"method": "r²SCAN+rVV10", "program": "our DFT code", "energy_above_hull_meV_per_atom": 0, "magnetic_order_without_4f_moments": "none"}, "notes_on_the_results": {"notes": ["VASP then ran HSE06 on five of the defect's structures and on the perfect cell, with the atoms held. Those are the states that were stable in r²SCAN or might become so, and the hybrid hasn't tested any other charge. The valence-band top is the perfect cell's highest level, moved by r²SCAN's step from its k-point to the true top, and the gap of 5.5 eV is HSE06's by our DFT code. The 4f electrons of Pr are held in the core, so any band edge, level or trapping that they would bring is left out.", "As the Fermi level rises through the gap, the defect's charge goes from +3 to +2, then +1, then 0, then −1. (+3/+2) lies 0.27 eV above the valence-band top and 5.26 eV below the conduction-band bottom. (+2/+1) lies 0.75 eV above the valence-band top and 4.77 eV below the conduction-band bottom. (+1/0) lies 1.67 eV above the valence-band top and 3.86 eV below the conduction-band bottom. (0/−1) lies 1.87 eV above the valence-band top and 3.66 eV below the conduction-band bottom.", "Counting from the valence-band top, the study from r²SCAN+rVV10's energies, in the same gap, has (+3/+2) at 0.11 eV; (+2/+1) at 0.84 eV; (+1/0) at 1.37 eV; (0/−1) at 1.86 eV.", "At a charge of −1, it has 6 Pr at 3.10 to 3.73 Å, 4 O at 3.32 Å and 4 Br at 3.62 Å, where Br had 6 Pr at 3.27 to 3.87 Å, 4 O at 3.38 Å and 4 Br at 3.53 Å. At a charge of 0, with one unpaired electron and 74% of the atoms' spin on one S, it has 5 Pr at 3.12 to 3.60 Å, 4 O at 3.15 Å and 4 Br at 3.62 Å, where Br had 6 Pr at 3.27 to 3.87 Å, 4 O at 3.38 Å and 4 Br at 3.53 Å (of which 1 Pr is now 3.88 Å away), and lies 0.3 Å off the site. At a charge of +1, it has 4 O at 1.76 to 3.25 Å, 5 Pr at 2.91 to 3.30 Å and 2 Br at 3.69 Å, where Br had 6 Pr at 3.27 to 3.87 Å, 4 O at 3.38 Å and 4 Br at 3.53 Å (of which 1 Pr is now 4.16 Å away and 2 Br are now 3.90 Å away), and lies 0.7 Å off the site, and one O atom has moved 0.9 Å towards the defect's site. At a charge of +2, with one unpaired electron and 58% of the atoms' spin on one S, it has 4 O at 1.64 to 3.11 Å, 5 Pr at 3.06 to 3.39 Å and 2 Br at 3.59 Å, where Br had 6 Pr at 3.27 to 3.87 Å, 4 O at 3.38 Å and 4 Br at 3.53 Å (of which 1 Pr is now 4.05 Å away and 2 Br are now 3.75 to 3.79 Å away), and lies 0.6 Å off the site, and one O atom has moved 1.2 Å towards the defect's site. At a charge of +3, it has 2 O at 1.54 to 3.37 Å, 4 Br at 2.47 to 3.70 Å and 3 Pr at 3.10 to 3.40 Å, where Br had 6 Pr at 3.27 to 3.87 Å, 4 O at 3.38 Å and 4 Br at 3.53 Å (of which 3 Pr are now 3.91 to 4.48 Å away and 2 O are now 3.89 to 4.04 Å away), and lies 0.8 Å off the site, and one O atom has moved 2.3 Å towards the defect's site.", "At a charge of +2, HSE06 leaves a force of 1.1 eV/Å, net of any in the perfect cell, on an atom, so that state might gain up to some tenths of an eV by relaxing.", "A real Pr ion may take a hole itself, and turn tetravalent, so a state or level that has holes on other atoms may not be real. That near the valence-band top, and at so high a charge, (+3/+2) may not lie in the gap at all, given the error of the correction for the cell's size.", "The charge 0 is stable by only 0.10 eV, which is within this method's error, so it may not be stable at all. In the study in r²SCAN, the last hole at a charge of +3 is bound hardly more deeply, if at all, than one that traps itself in the perfect crystal, which gains 0.19 eV with its self-interaction avoided. So it may belong or pass to the host, and that charge may not be stable. HSE06 often makes so wide a gap too narrow, by a few tenths of an eV or, in the widest, by over 2 eV, so levels may lie further from one edge or both than is given, and one just inside the true gap may be missed."], "on_the_method": {"known_error": "Only two deep acceptors' levels were checked, which were 0.06 and 0.13 eV deeper than measured."}}, "run_times": {"this_property": ["Our DFT code, r²SCAN single point, 2 runs (6 atoms): 6 s (64 k-points) and 9 s (294 k-points) on 4 vCPUs (AMD EPYC).", "Our DFT code, r²SCAN single point with band energies, 3 runs (6 atoms): from 5 s (144 k-points, bands at 4 k-points) to 8 s (64 k-points, bands at 66 k-points) on 4 vCPUs (AMD EPYC), summing to 20 s.", "Our DFT code, HSE06 single point with band energies (6 atoms, 75 k-points, bands at 3 k-points): 34 s on 16 vCPUs (AMD EPYC).", "Our DFT code, r²SCAN DFPT Γ-point phonons, permittivity and Born charges with their ground state (6 atoms, 64 k-points, 64-point k-mesh for the field's response in a reduced basis, 288-point k-mesh for the sum of the electric susceptibility): 91 s on 4 vCPUs (AMD EPYC).", "pydefect, finite-size charge corrections, 22 runs: 2 to 4 s each on 4 vCPUs (AMD EPYC), summing to 53 s.", "Its runs, timed or not, include those on the perfect crystal, and the semilocal search for the defect's structures."]}}